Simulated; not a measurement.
{"formula": "Lu3O2F5", "space_group": "Pnma", "property": "spin–orbit splittings at the band edges", "method": {"name": "r²SCAN with spin–orbit coupling", "program": "dft", "known_error": "In our tests on 11 semiconductors with no atom heavier than tellurium, r²SCAN's split-off energies were typically 5% under the measured ones (in Carrier and Wei, arXiv:cond-mat/0403409), while its gaps are usually too narrow, and its spin splittings have had only one test against measurement (Sakano et al., arXiv:1205.3005)."}, "notes": ["The bands, and so the gap, were made self-consistent with spin–orbit coupling, with no atom moved.", "The crystal has an inversion, which with time reversal keeps every level twofold, so no band's spins are split.", "r²SCAN puts lutetium's filled 4f level too high, so it may form the valence top here or mix into it, where a real crystal's doesn't.", "The remaining notes are on the crystal's structure and ground state.", "The gap of a halide in r²SCAN is typically 25 to 35% too narrow, by our tests."], "values": {"r²SCAN_gap_without_the_coupling_eV": 6.07, "r²SCAN_gap_with_the_coupling_eV": 5.95, "valence_top_at": "Γ", "conduction_bottom_at": "Γ", "valence_spin_splitting_meV": 0, "valence_spin_splitting_coefficient_α_eV_Å": 0, "conduction_spin_splitting_meV": 0, "conduction_spin_splitting_coefficient_α_eV_Å": 0}, "structure": {"cell": {"a": 5.527, "b": 16.869, "c": 5.255}, "sites": [["Lu", "4c", 0.2376, 0.25, 0.0435], ["Lu", "8d", 0.1732, 0.0973, 0.461], ["O", "8d", 0.0381, 0.6685, 0.7982], ["F", "4c", 0.1104, 0.25, 0.6421], ["F", "8d", 0.118, 0.5138, 0.7146], ["F", "8d", 0.1647, 0.6256, 0.3258]], "relaxed_in": "r²SCAN", "starting_structure": "a calculated one from the Materials Project"}, "ground_state": {"method": "r²SCAN", "program": "dft", "energy_above_hull_meV_per_atom": 0, "magnetic_order": "none"}, "notes_on_the_results": {"notes": ["Without the coupling, neither edge is a threefold level that lies clear of the other bands, so no split-off energy is given."]}, "run_times": {"this_property": ["r²SCAN+SOC single point with band energies (40 atoms, 18 k-points, with a search for the band edges over many further k-points): 2.8 min on 16 vCPUs (Intel Xeon)."]}}